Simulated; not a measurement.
{"formula": "Ca2PdSn3", "space_group": "Cm", "property": "plasma frequency and Fermi velocity", "method": {"name": "r²SCAN", "program": "The DFT code and BoltzTraP2 26.3.1", "known_error": "In our tests on 28 metals, its plasma frequencies missed the measured ones by 13% in the median and were mostly too high, most of all in the magnets Fe and FeSn, at 1.7 and 2.6 times the measured."}, "notes": ["BoltzTraP2 interpolated the bands from 1020 irreducible k-points. The sums over the Fermi surface are at 300 K, without spin–orbit coupling. The plasma frequency is Drude's, unscreened. All electrons are taken to have one mean free path λ, which isn't calculated. Correlations that make electrons heavier are left out."], "structure": {"cell": {"a": 10.998, "b": 4.898, "c": 7.669, "beta": 132.47}, "sites": [["Ca", "2a", 0, 0, 0], ["Ca", "2a", 0.0994, 0, 0.5949], ["Pd", "2a", 0.3632, 0, 0.552], ["Sn", "2a", 0.3778, 0, 0.2063], ["Sn", "2a", 0.6782, 0, 0.9541], ["Sn", "2a", 0.7201, 0, 0.4059]], "relaxed_in": "r²SCAN", "starting_structure": "a calculated one from the Alexandria database"}, "values": {"plasma_frequency_eV": 3.07, "rms_fermi_velocity_1e5_m_per_s": 5.13, "resistivity_times_mean_free_path_1e-16_ohm_m2": 29.1, "lowest_plasma_frequency_eV": 2.56, "highest_plasma_frequency_eV": 3.64, "resistivity_times_mean_free_path_along_best_axis_1e-16_ohm_m2": 20.3, "resistivity_times_mean_free_path_along_worst_axis_1e-16_ohm_m2": 41.2}, "ground_state": {"method": "r²SCAN", "program": "dft", "energy_above_hull_meV_per_atom": 54, "magnetic_order": "none"}, "notes_on_the_results": {"notes": ["The plasma frequency is 3.64 eV along b, 2.90 at 14° from the normal to the ab plane and 2.56 at 14° from a, with a root mean square of 3.07. On their own k-mesh, these sums have 0.35 states per eV and atom at the Fermi level.", "The resistivity times λ is 20.3 × 10⁻¹⁶ Ω m² along b, 33.7 at 12° from the normal to the ab plane and 41.2 at 12° from a, with a harmonic mean of 29.1."]}, "run_times": {"this_property": ["r²SCAN single point with band energies (6 atoms, 288 k-points, bands at 143 k-points): 32 s on 4 vCPUs (AMD EPYC).", "r²SCAN single point with band energies, 4 runs (6 atoms, 288 k-points): from 18 s (bands at 384 k-points) to 29 s (bands at 1,020 k-points) on 16 vCPUs (AMD EPYC), summing to 83 s.", "BoltzTraP2, band interpolation and Boltzmann transport, 3 runs (6 atoms, 4 bands): from 4 s (143 irreducible k-points) to 5 s (1,020 irreducible k-points) on 4 vCPUs (AMD EPYC), summing to 13 s.", "Together these used 25 vCPU-minutes."]}}